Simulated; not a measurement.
{"formula": "K3HgNp2O9", "space_group": "P-3m1", "property": "magnetic ground state among collinear orders", "method": {"name": "r²SCAN", "program": "dft", "known_error": "On compounds of Ce, Yb and the actinides in our tests, it told rightly whether a magnet has a net moment or is an antiferromagnet in 29 of 41, and gave moments to 30 of 43 that have no magnetic order."}, "notes": ["The moments are spins alone, and a site's is that within a sphere whose radius is about 0.4 of its atom's shortest bond.", "The values with spin–orbit coupling rest on a further run, with no atom moved and the spins started along c. All the others leave it out.", "A partly filled 5f shell has several states in r²SCAN, and a calculation can end in one that is up to 0.1 eV per atom above the lowest, with another gap and another ranking of the magnetic orders.", "The moments on neptunium are the spins alone, without the orbital moment, which opposes the spin and is usually as large or larger. The real moments on neptunium, and their order, may be quite different, or they may vanish.", "r²SCAN can give a metal moments that are too large, or that the real one lacks, and can choose the wrong order."], "caution": "Some of these results are doubtful; see the notes after them.", "structure": {"cell": {"a": 6.024, "c": 7.444}, "sites": [["K", "1a", 0, 0, 0], ["K", "2d", "1/3", "2/3", 0.3482], ["Hg", "1b", 0, 0, 0.5], ["Np", "2d", "1/3", "2/3", 0.8363], ["O", "3e", 0.5, 0, 0], ["O", "6i", 0.1788, 0.8212, 0.6865]], "relaxed_in": "r²SCAN", "starting_structure": "a calculated one from the Alexandria database"}, "values": {"magnetic_order": "antiferromagnetic", "kind_of_order_is_decided_in_this_method": true, "net_moment_μB_per_formula_unit": 0.0, "site_moments_μB": {"Np": [0.53, -0.53]}, "with_spin_orbit": {"sizes_of_spin_moments_μB": {"Np": 0.47}}, "without_it_on_the_same_k_points": {"sizes_of_spin_moments_μB": {"Np": 0.53}}, "list_of_orders": [{"order": "the ground state's order (spins opposed in all of the Np–Np pairs at 4.25 Å and all at 6.10 Å)", "energy_meV_per_magnetic_atom": -5.4}, {"order": "spins opposed in all of the Np–Np pairs at 4.25 Å and none at 6.10 Å", "energy_meV_per_magnetic_atom": -4.3}, {"order": "spins opposed in 2/3 of the Np–Np pairs at 4.25 Å and 2/3 at 6.10 Å", "energy_meV_per_magnetic_atom": -4.2}, {"order": "spins opposed in 2/3 of the Np–Np pairs at 4.25 Å and 1/3 at 6.10 Å", "energy_meV_per_magnetic_atom": -3.8}, {"order": "parallel spins", "energy_meV_per_magnetic_atom": 0}]}, "ground_state": {"method": "r²SCAN", "program": "dft", "energy_above_hull_meV_per_atom": 78}, "notes_on_the_results": {"notes": ["By their coarse meshes of k-points, the list's energies can be several meV off.", "Spins are opposed in all of the Np–Np pairs at 4.25 Å and in none at 6.02 Å. The spins form alternating (001) layers, 2.4 to 5.0 Å apart. The pairs that O bridges at over 140° are Np–O–Np at 4.25 Å (180°), all opposed.", "This is the lowest state found from 13 collinear starts. The list's distances and energies, per Np, are from rougher runs with fewer k-points, on the structure relaxed from parallel spins. With the full k-points, and relaxed only where that promised a gain, this state lies 5.2 meV per Np below parallel spins. Relaxing this order promised next to no gain, so its structure is the one to which the parallel start relaxed. The list leaves out further states, from −2.7 up.", "The ground state's Fermi level lies less than 0.1 eV above a gap of about 0.4 eV, with 1 electron between them for every 15 atoms, and less than 0.1 eV below a gap of about 1.4 eV, with 1 hole between them for every 15 atoms. r²SCAN puts the filled 5f levels of neptunium too high and the empty ones too low, which can close a gap. Such salts are usually insulators, so the real crystal may well have a gap."]}}